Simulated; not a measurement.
{"formula": "Cs2MgNp2Se6", "space_group": "C2/m", "property": "magnetic ground state among collinear orders", "method": {"name": "r²SCAN+rVV10", "program": "dft", "known_error": "On compounds of Ce, Yb and the actinides in our tests, it told rightly whether a magnet has a net moment or is an antiferromagnet in 29 of 41, and gave moments to 30 of 43 that have no magnetic order."}, "notes": ["The moments are spins alone, and a site's is that within a sphere whose radius is about 0.4 of its atom's shortest bond.", "A label such as Se2 counts that element's sites, in the structure's order.", "A partly filled 5f shell has several states in r²SCAN, and a calculation can end in one that is up to 0.1 eV per atom above the lowest, with another gap and another ranking of the magnetic orders.", "The moments on neptunium are the spins alone, without the orbital moment, which opposes the spin and is usually as large or larger. The real moments on neptunium, and their order, may be quite different, or they may vanish.", "The fillings of the 5f orbitals in these states weren't compared, so some of the difference between them may not be a coupling of the spins.", "r²SCAN puts the filled 5f levels of neptunium too high and the empty ones too low, so the real gap may be much wider than r²SCAN's."], "caution": "Some of these results are doubtful; see the notes after them.", "values": {"magnetic_order": "antiferromagnetic", "kind_of_order_is_decided_in_this_method": true, "net_moment_μB_per_formula_unit": 0.0, "site_moments_μB": {"Np": [3.05, -3.05], "Se2": [0.06, -0.06, 0.0]}, "list_of_orders": [{"order": "the ground state's order (spins opposed in 2/3 of the Np–Np pairs at 4.09 Å, half at 7.08 Å, all at 7.10 Å and none at 8.82 Å)", "energy_meV_per_magnetic_atom": -148}, {"order": "spins opposed in 2/3 of the Np–Np pairs at 4.09 Å, half at 7.08 Å, all at 7.10 Å and all at 8.82 Å", "energy_meV_per_magnetic_atom": -148}, {"order": "spins opposed in all of the Np–Np pairs at 4.09 Å, none at 7.08 Å, none at 7.10 Å and all at 8.82 Å", "energy_meV_per_magnetic_atom": -147}, {"order": "spins opposed in all of the Np–Np pairs at 4.09 Å, none at 7.08 Å, none at 7.10 Å and none at 8.82 Å", "energy_meV_per_magnetic_atom": -147}, {"order": "parallel spins", "energy_meV_per_magnetic_atom": 0}]}, "structure": {"cell": {"a": 7.129, "b": 12.297, "c": 8.79, "beta": 105.46}, "sites": [["Cs", "4g", 0, 0.1657, 0], ["Mg", "2c", 0, 0, 0.5], ["Np", "4h", 0, 0.3332, 0.5], ["Se", "4i", 0.2717, 0, 0.3194], ["Se", "8j", 0.226, 0.1653, 0.6813]], "relaxed_in": "r²SCAN+rVV10", "starting_structure": "a calculated one from the Alexandria database"}, "ground_state": {"method": "r²SCAN+rVV10", "program": "dft", "energy_above_hull_meV_per_atom": 24}, "notes_on_the_results": {"notes": ["By their coarse meshes of k-points, the list's energies can be several meV off.", "Spins are opposed in 2/3 of the Np–Np pairs at 4.11 Å. The spins form (110) layers 2.0 to 4.0 Å apart, two up and two down.", "This is the lowest state found from 12 collinear starts. The list's distances and energies, per Np, are from rougher runs with fewer k-points, on the structure relaxed from parallel spins. With the two compared states relaxed and with the full k-points, this state lies 149 meV per Np below parallel spins. The list leaves out further states, from −26 up. In the list, the state at 0 is a metal.", "Its bands and formation energy have no values with spin–orbit coupling, since the further runs for that didn't find the crystal's gap again, even without the coupling.", "The sizes of their spin moments in μB with the coupling, and in brackets without it, are: Np 2.87 (3.14)."]}}